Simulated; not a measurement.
{"formula": "Cs2Li2PaTe4", "space_group": "C2/m", "property": "relaxed structure and formation energy", "method": {"name": "r²SCAN+rVV10", "program": "dft", "known_error": "On compounds of Pa to Cm in our tests, with or without rVV10, it missed over 50 measured formation enthalpies by 0.07 to 0.08 eV per atom and 147 volumes by 2.2% on average. Its competing phases and elements may have used any of our builds. Put on one zero, their energies agreed within 0.13 meV per atom in nine of ten, but about one magnetic run in fifty ended in another state."}, "notes": ["A learned potential took the relaxation's first steps, and DFT finished it. No distortion of lower symmetry was looked for, except any that an order of spins or orbitals brings, so the crystal may be unstable against one.", "The values with spin–orbit coupling rest on a further run, with no atom moved and the spins started along c. All the others leave it out. With Pa to Cm we haven't tested the coupling's effect on the formation energy against measurement, and it can differ much between functionals and between programs.", "The hull is built from a list of measured and predicted phases of these elements, in the same method. Most of those were relaxed by a learned potential and then loosely by DFT, which in a few left the potential's cell as it was.", "In our tests the cohesive energies of Th to Cm missed by up to 1 eV per atom.", "A label such as Te1 counts that element's sites, in the structure's order.", "The formation energy is relative to bcc Cs, bcc Li, tetragonal Pa and trigonal Te.", "Our list of phases has no other structure of this formula, so none was compared.", "Few compounds of Pa have been made, so a missing competing phase is likelier than usual.", "A partly filled 5f shell has several states in r²SCAN, and a calculation can end in one that is up to 0.1 eV per atom above the lowest, with another gap and another ranking of the magnetic orders.", "The moments on protactinium are the spins alone, without the orbital moment, which opposes the spin and is usually as large or larger. The real moments on protactinium, and their order, may be quite different, or they may vanish.", "Protactinium has no stable isotope, so this crystal is radioactive.", "Its gap is called direct or indirect in the zone of the magnetic cell, which is twice as large as the crystal's primitive cell and folds its bands.", "With moments on an open 5f shell, the gap in r²SCAN+rVV10 was typically one to two thirds of HSE06's in our tests, both without spin–orbit coupling, which may narrow them.", "With spin–orbit coupling a gap in r²SCAN+rVV10 is usually too narrow, so it needn't be nearer the real one than the gap without.", "r²SCAN+rVV10 can choose the wrong magnetic order, or give one to a crystal that really has none."], "structure": {"cell": {"a": 16.82, "b": 4.624, "c": 8.732, "beta": 108.94}, "sites": [["Cs", "4i", 0.138, 0, 0.5644], ["Li", "4i", 0.3194, 0, 0.0144], ["Pa", "2a", 0, 0, 0], ["Te", "4i", 0.1924, 0, 0.1636], ["Te", "4i", 0.4841, 0, 0.2296]], "relaxed_in": "r²SCAN+rVV10", "before_relaxation": {"source": "a calculated one from the Alexandria database", "space_group": "C2/m", "cell": {"a": 16.954, "b": 4.66, "c": 8.871, "beta": 108.84}, "sites": [["Cs", "4i", 0.1383, 0, 0.5663], ["Li", "4i", 0.3203, 0, 0.0147], ["Pa", "2a", 0, 0, 0], ["Te", "4i", 0.1913, 0, 0.1612], ["Te", "4i", 0.4846, 0, 0.2256]]}}, "values": {"formation_energy_eV_per_atom": -1.288, "energy_above_hull_meV_per_atom": 0, "cohesive_energy_eV_per_atom": 3.7, "band_gap_eV": 0.88, "gap_is_direct": true, "least_direct_gap_eV": 0.88, "density_g_per_cm3": 5.28, "volume_Å3_per_atom": 35.69, "magnetic_order": "antiferromagnetic", "kind_of_order_is_decided_in_this_method": true, "net_moment_μB_per_formula_unit": 0.0, "formation_energy_with_spin_orbit_eV_per_atom": -1.283, "band_gap_with_spin_orbit_eV": 0.72, "dimensions_of_bonding": 3, "is_polar": false, "nearest_neighbours_Å": {"Li–Te": 2.76, "Pa–Te": 3.08, "Cs–Te": 3.84}, "neighbours": {"Cs": "7 Te at 3.84 to 3.96 Å", "Li": "4 Te (2 at 2.76, 1 at 2.80 and 1 at 2.84 Å) [LiTe₄ tetrahedron, angles 105 to 115°]", "Pa": "6 Te (2 at 3.08 and 4 at 3.13 Å) [PaTe₆ octahedron, angles 85 to 95°]", "Te1": "3 Li (2 at 2.76 and 1 at 2.84 Å), 1 Pa at 3.08 Å and 3 Cs (2 at 3.84 and 1 at 3.89 Å)", "Te2": "1 Li at 2.80 Å, 2 Pa at 3.13 Å and 4 Cs (2 at 3.90 and 2 at 3.96 Å)"}, "shortest_distances_of_other_pairs_Å": {"Li–Li": 3.24, "Li–Pa": 3.85}, "lowest_mixture_of_other_formulas": [{"formula": "Cs2PaTe3", "space_group": "P2_1/c", "share_of_atoms": 0.667, "formation_energy_eV_per_atom": -1.298, "structure_is_by_analogy": true}, {"formula": "Li2Te", "space_group": "Fm-3m", "share_of_atoms": 0.333, "formation_energy_eV_per_atom": -1.178, "structure_is_from": "the Materials Project"}], "energy_above_that_mixture_meV_per_atom": -30}, "notes_on_the_results": {"notes": ["Through its 4 Te, Li shares edges with 2 Li and 2 Pa, and corners with 2 Li (Li–Te–Li 114°) and 1 Pa. Through its 6 Te, Pa shares edges with 4 Li and 2 Pa, and corners with 2 Li. That count leaves out Cs.", "The relaxed crystal is itself among the listed phases, one from Alexandria.", "Spin–orbit coupling changes the gap by at most a third, and on average narrows the direct gaps by under a third of the least one, so the bands are taken not to be inverted by it."]}, "run_times": {"relaxation_and_ground_state": ["The learned potential PET-MAD, first guess at the structure, which DFT may not use (9 atoms): 17 s on 4 vCPUs (AMD EPYC).", "r²SCAN+rVV10 single point (9 atoms, 36 k-points, spin-polarised): 76 s on 4 vCPUs (Intel Xeon).", "r²SCAN+rVV10 single point, 8 runs (spin-polarised): from 13 s (9 atoms, 120 k-points, light settings) to 76 s (18 atoms, 60 k-points, light settings) on 16 vCPUs, summing to 3.8 min.", "r²SCAN+rVV10 relaxation, 2 runs (9 atoms, spin-polarised): 2.4 min (135 k-points, 7 steps) and 3.2 min (288 k-points, 2 steps) on 16 vCPUs.", "r²SCAN+rVV10 single point (9 atoms, 108 k-points, light settings): 34 s on 4 vCPUs (Intel Xeon).", "r²SCAN+rVV10 single point, 2 runs (18 atoms, spin-polarised, light settings): 31 s (60 k-points) and 32 s (64 k-points) on 16 vCPUs.", "r²SCAN+rVV10 relaxation, 2 runs (18 atoms, spin-polarised): 41 s (36 k-points, 6 steps) and 66 s (64 k-points, 2 steps) on 16 vCPUs.", "r²SCAN+rVV10 single point with band energies, 3 runs (18 atoms, spin-polarised): from 18 s (3×3×3 k-mesh, bands at 16 k-points) to 64 s (64 k-points, bands at 140 k-points) on 16 vCPUs (AMD EPYC), summing to 2.0 min.", "r²SCAN+rVV10+SOC single point with band energies, 2 runs (18 atoms, 3×3×3 k-mesh): 63 s (with a search for the band edges over many further k-points) and 2.8 min (bands at 16 k-points) on 16 vCPUs.", "Together these used 5.0 vCPU-hours."]}}